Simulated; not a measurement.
{"formula": "LaGaTiO5", "space_group": "C2/c", "property": "orbital make-up of the electronic states", "method": {"name": "r²SCAN, with Löwdin's projections of the states", "program": "our DFT code", "known_error": "In our tests on 61 crystals, our DFT code and VASP agreed within 0.05 eV on a centre and 1 point on a share nine times in ten, but another choice of orbitals often changes a share by 10 to 60% of itself, and typically moves a centre by 0.1 eV, or by 0.3 for an early metal's d and 0.7 for a metal's p."}, "notes": ["Our DFT code projects the states on free atoms' orbitals, made orthogonal by Löwdin's method, and our own script averages over energy, so counts and shares are approximate.", "A shell's centre is the mean energy of the middle 80% of its filled states, over all its element's atoms, and its marks are the means around their 10% and 90% points. Its count includes its share of the bonds, so a formally empty shell has one too.", "What a shell has below the lowest energy that is counted, as in the 2s bands of N, O and F, is left out, so its count can be short.", "Energies are from the valence-band top, and states are counted down to −12 eV, or −17 for Ga 4s. A shell may have gaps between its marks, so its centre is a mean and needn't be a level. Weight in a distant band can pull a mark far out, and the centre too.", "The shares of the highest filled and the lowest empty state are means over any states that are degenerate with them. Those within 0.3 eV can differ, since a flatter band nearby can outweigh that state.", "The rest of the states lies in shells that aren't named, such as most elements' outer s, or in no orbital, as between the atoms. Most metals' empty p shells aren't projected on, so their neighbours' counts and shares take in part of that weight.", "The d shell of La is wide enough to take in part of the neighbours' states, so its weight in the filled states can be too high.", "The f shell of La is empty in the free atom, so its count is mixed in from other states, and its weight in the filled states depends much on the projection.", "The remaining notes are on the crystal's structure and ground state.", "In a wide-gap oxide of Ti, V, Nb, Ta, Mo or W, the gap in r²SCAN is typically 0 to 15% below the measured edge of absorption, by our tests."], "values": {"filled_shells": {"La 5d": {"electrons_per_atom": 1.1, "centre_eV": -2.55, "lower_mark_eV": -4.3, "upper_mark_eV": -0.9}, "La 4f": {"electrons_per_atom": 0.2, "centre_eV": -1.6, "lower_mark_eV": -3.5, "upper_mark_eV": -0.5}, "Ga 4s": {"electrons_per_atom": 0.5, "centre_eV": -5.4, "lower_mark_eV": -5.8, "upper_mark_eV": -3.5}, "Ga 4p": {"electrons_per_atom": 0.7, "centre_eV": -3.25, "lower_mark_eV": -4.0, "upper_mark_eV": -1.5}, "Ti 3d": {"electrons_per_atom": 1.9, "centre_eV": -2.91, "lower_mark_eV": -4.4, "upper_mark_eV": -1.3}, "O 2p": {"electrons_per_atom": 4.9, "centre_eV": -2.02, "lower_mark_eV": -4.2, "upper_mark_eV": -0.5}}, "shares_within_0.3_eV_of_the_valence_band_top_percent": {"O 2p": 93, "Ti 3d": 2, "La 5d": 1, "La 4f": 1, "Ga 4p": 1, "the rest": 2}, "shares_within_0.3_eV_of_the_conduction_band_bottom_percent": {"Ti 3d": 85, "O 2p": 8, "La 4f": 2, "La 5d": 2, "Ga 4s": 1, "Ga 4p": 1, "the rest": 2}, "shares_of_the_highest_filled_state_percent": {"O 2p": 94, "Ti 3d": 2, "La 5d": 1, "La 4f": 1, "Ga 4p": 1, "the rest": 2}, "shares_of_the_lowest_empty_state_percent": {"Ti 3d": 87, "O 2p": 5, "Ga 4s": 5, "the rest": 2}}, "structure": {"cell": {"a": 6.709, "b": 9.115, "c": 7.216, "beta": 112.3}, "sites": [["La", "4e", 0, 0.3304, 0.25], ["Ga", "4e", 0, 0.6842, 0.25], ["Ti", "4a", 0, 0, 0], ["O", "4e", 0, 0.0655, 0.25], ["O", "8f", 0.1034, 0.2029, 0.5965], ["O", "8f", 0.1937, 0.4435, 0.9256]], "relaxed_in": "r²SCAN", "starting_structure": "a calculated one from the Alexandria database"}, "ground_state": {"method": "r²SCAN", "program": "our DFT code", "energy_above_hull_meV_per_atom": 30, "magnetic_order": "none"}, "run_times": {"this_property": ["Our DFT code, r²SCAN single point with density of states (16 atoms, 100 k-points, 1,089-point k-mesh for the density of states): 32 s on 16 vCPUs (AMD EPYC)."]}}